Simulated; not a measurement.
{"material": "β-AlGaO₃/β-Al₀.₇₅Ga₁.₂₅O₃ on β-Al₀.₇₅Ga₁.₂₅O₃(001)", "family": "junctions of β-Ga₂O₃'s alloys", "design": {"substrate": "beta-Al0.75Ga1.25O3", "face": "001", "first": "beta-AlGaO3", "second": "beta-Al0.75Ga1.25O3"}, "junction": "β-AlGaO₃/β-Al₀.₇₅Ga₁.₂₅O₃ on β-Al₀.₇₅Ga₁.₂₅O₃(001)", "structure": "β-gallia", "substrate": "β-Al₀.₇₅Ga₁.₂₅O₃", "face": "(001)", "method": {"program": "dft", "version": "0.2.0 for most permittivities and relaxations of superlattices", "settings": "PAW at 520 eV. Each layer is relaxed in r²SCAN as a strained bulk crystal. Its band edges are those of a dielectric-dependent hybrid, which is PBE0 with its share of exact exchange set once to the inverse of the layer's electronic permittivity in r²SCAN. r²SCAN adds the shifts from a finer k-mesh and from spin–orbit coupling. The potentials at the atoms of an r²SCAN superlattice line up the two layers, whose middles are held while the interfaces relax, and the barriers are the mean of its two interfaces'."}, "check_against_measurements": {"summary": "The barrier for electrons was compared with 10 measured junctions of β-(Al,Ga)₂O₃ on β-Ga₂O₃ (Bhuiyan et al., 2020, 2021 and 2023; Wakabayashi et al., 2018), each a valence offset from photoemission plus measured gaps, with up to 52% Al, which was rounded to eighths. Its mean error was 0.07 eV in a value and 0.12 eV in a change between two junctions, but nine of the ten come from one laboratory and are uncertain by 0.15 to 0.2 eV, and four are on (100), which isn't offered here since its calculated value depends by up to 0.2 eV on where the alloy's cell is cut. The barrier for holes, on which the type of alignment rests, failed its check, and the face's effect, alloys with In or more Al, other substrates and the gaps are unchecked.", "properties": {"barrier for electrons": {"bar": "met", "least_change_taken_as_resolved": "0.2 eV"}}, "failed": {"barrier for holes": "an error in a change of 0.133 eV, against a bar of 0.06 and 0.125 for predicting no change"}}, "warnings": "An alloy is one small ordered cell, the interfaces are undoped, and the atoms don't vibrate. Whether a layer could be grown, or would relax its strain, separate or take another structure, is untested.", "definitions": "The barrier for electrons is the second layer's conduction edge less the first's, and that for holes is the first's valence edge less the second's. Of the four methods, the last is the result, and the only one that the check against measurements speaks of. The substrate only sets the lattice in the plane. Strain is positive under tension, against a lattice that in an alloy is interpolated linearly between calculated ones.", "barriers_from_the_first_layer_into_the_second_eV": {"r²SCAN": {"electrons": -0.251, "holes": 0.02}, "HSE06": {"electrons": -0.24, "holes": -0.0}, "dielectric-dependent hybrid": {"electrons": -0.277, "holes": -0.063}, "that hybrid with spin–orbit coupling": {"electrons": -0.277, "holes": -0.063}}, "calculated_alignment": "between straddling and staggered, as one barrier is under 0.1 eV", "layers": [{"material": "β-AlGaO₃", "is_an_ordered_model_of_an_alloy": true, "strains_along_the_cell_vectors_in_the_plane_percent": [0.46, 0.57], "principal_strains_in_the_plane_percent": [0.46, 0.57], "strain_along_the_growth_percent": -0.46, "mean_bonds_A": {"Al–O": 1.936, "Ga–O in tetrahedra": 1.845}, "electronic_permittivity_r2scan": 3.35, "share_of_exact_exchange": 0.299, "orbitals_of_the_edges_r2scan": {"valence": {"O 2p": 0.981, "Ga 4p": 0.008}, "conduction": {"O 2s": 0.309, "O 2p": 0.057, "Al 3s": 0.2, "Ga 4s": 0.427, "Ga 4p": 0.006}}, "gap_eV": {"r²SCAN": 3.889, "HSE06": 5.031, "dielectric-dependent hybrid": 6.276, "that hybrid with spin–orbit coupling": 6.276}, "structure_before_relaxing_A": {"symbols": ["O", "O", "O", "O", "O", "O", "O", "O", "O", "O", "O", "O", "Al", "Al", "Al", "Al", "Ga", "Ga", "Ga", "Ga"], "cell": [[12.086, 0.0, 0.0], [0.0, 2.991, 0.0], [-1.371243, 0.0, 5.528932]], "positions": [[1.843353, 0.0, 0.608183], [7.886353, 1.4955, 0.608183], [5.642247, 0.0, 1.420936], [11.685247, 1.4955, 1.420936], [9.395889, 0.0, 2.416144], [3.352889, 1.4955, 2.416144], [1.318868, 0.0, 3.112789], [7.361868, 1.4955, 3.112789], [5.072511, 0.0, 4.107997], [-0.970489, 1.4955, 4.107997], [8.871404, 0.0, 4.92075], [2.828404, 1.4955, 4.92075], [7.54619, 0.0, 1.736085], [1.50319, 1.4955, 1.736085], [3.168568, 0.0, 3.792848], [9.211568, 1.4955, 3.792848], [10.717155, 0.0, 1.133431], [4.674155, 1.4955, 1.133431], [-0.002398, 0.0, 4.395501], [6.040602, 1.4955, 4.395501]]}, "structure_after_relaxing_A": {"symbols": ["O", "O", "O", "O", "O", "O", "O", "O", "O", "O", "O", "O", "Al", "Al", "Al", "Al", "Ga", "Ga", "Ga", "Ga"], "cell": [[12.086, 0.0, 0.0], [0.0, 2.991, 0.0], [-1.420311, 0.0, 5.520231]], "positions": [[1.80554, -0.0, 0.643355], [7.84854, 1.4955, 0.643355], [5.692156, -0.0, 1.438865], [11.735156, 1.4955, 1.438865], [9.341195, 0.0, 2.414107], [3.298195, 1.4955, 2.414107], [1.324493, -0.0, 3.106124], [7.367493, 1.4955, 3.106124], [4.973532, 0.0, 4.081366], [-1.069468, 1.4955, 4.081366], [8.860149, -0.0, 4.876876], [2.817149, 1.4955, 4.876876], [7.528324, -0.0, 1.751416], [1.485324, 1.4955, 1.751416], [3.137364, -0.0, 3.768815], [9.180364, 1.4955, 3.768815], [10.710495, -0.0, 1.135362], [4.667495, 1.4955, 1.135362], [-0.044806, -0.0, 4.384868], [5.998194, 1.4955, 4.384868]]}}, {"material": "β-Al₀.₇₅Ga₁.₂₅O₃", "is_an_ordered_model_of_an_alloy": true, "strains_along_the_cell_vectors_in_the_plane_percent": [0.0, 0.0], "principal_strains_in_the_plane_percent": [-0.0, 0.0], "strain_along_the_growth_percent": -0.12, "mean_bonds_A": {"Al–O": 1.936, "Ga–O": 1.987, "Ga–O in tetrahedra": 1.843}, "electronic_permittivity_r2scan": 3.45, "share_of_exact_exchange": 0.29, "orbitals_of_the_edges_r2scan": {"valence": {"O 2p": 0.98, "Ga 4p": 0.008}, "conduction": {"O 2s": 0.309, "O 2p": 0.052, "Al 3s": 0.131, "Ga 4s": 0.496, "Ga 4p": 0.011}}, "gap_eV": {"r²SCAN": 3.657, "HSE06": 4.79, "dielectric-dependent hybrid": 5.936, "that hybrid with spin–orbit coupling": 5.937}, "structure_before_relaxing_A": {"symbols": ["O", "O", "O", "O", "O", "O", "O", "O", "O", "O", "O", "O", "Al", "Al", "Al", "Ga", "Ga", "Ga", "Ga", "Ga"], "cell": [[12.086, 0.0, 0.0], [0.0, 2.991, 0.0], [-1.378429, 0.0, 5.569971]], "positions": [[1.842563, 0.0, 0.612697], [7.885563, 1.4955, 0.612697], [5.6404, 0.0, 1.431483], [11.6834, 1.4955, 1.431483], [9.392749, 0.0, 2.434077], [3.349749, 1.4955, 2.434077], [1.314823, 0.0, 3.135894], [7.357823, 1.4955, 3.135894], [5.067172, 0.0, 4.138489], [-0.975828, 1.4955, 4.138489], [8.865009, 0.0, 4.957274], [2.822009, 1.4955, 4.957274], [7.543933, 0.0, 1.748971], [1.500933, 1.4955, 1.748971], [3.163638, 0.0, 3.821], [9.206638, 1.4955, 3.821], [10.715682, 0.0, 1.141844], [4.672682, 1.4955, 1.141844], [-0.008111, 0.0, 4.428127], [6.034889, 1.4955, 4.428127]]}, "structure_after_relaxing_A": {"symbols": ["O", "O", "O", "O", "O", "O", "O", "O", "O", "O", "O", "O", "Al", "Al", "Al", "Ga", "Ga", "Ga", "Ga", "Ga"], "cell": [[12.086, 0.0, 0.0], [0.0, 2.991, 0.0], [-1.407807, 0.0, 5.5634]], "positions": [[1.835889, -0.0, 0.670861], [7.821627, 1.4955, 0.634397], [5.668664, 0.0, 1.426288], [11.758487, 1.4955, 1.457143], [9.334858, -0.0, 2.393443], [3.313077, 1.4955, 2.437972], [1.347938, 0.0, 3.127194], [7.315649, 1.4955, 3.090827], [4.972767, -0.0, 4.112704], [-0.989107, 1.4955, 4.137924], [8.827507, -0.0, 4.968665], [2.811166, 1.4955, 4.903993], [7.50264, 0.0, 1.741779], [1.508095, 1.4955, 1.780607], [3.153061, 0.0, 3.79119], [9.191885, 1.4955, 3.804368], [10.735992, 0.0, 1.164483], [4.650844, 1.4955, 1.124134], [0.026478, 0.0, 4.449962], [5.99441, 1.4955, 4.41607]]}}], "superlattice": {"thicknesses_A": {"β-Al₀.₇₅Ga₁.₂₅O₃": 13.9, "β-AlGaO₃": 13.8}, "atoms_held": [1, 4, 7, 10, 13, 16, 19, 21, 23, 25, 26, 28, 31, 34, 37, 39, 41, 44, 46, 48, 51, 53, 54, 56, 58, 60, 63, 66, 69, 72, 75, 78, 80, 82, 85, 88, 91, 93, 95, 98], "structure_before_relaxing_A": {"symbols": ["O", "O", "O", "O", "O", "O", "O", "O", "O", "O", "O", "O", "O", "O", "O", "O", "O", "O", "O", "O", "O", "O", "O", "O", "O", "O", "O", "O", "O", "O", "Al", "Al", "Al", "Al", "Al", "Al", "Al", "Al", "Ga", "Ga", "Ga", "Ga", "Ga", "Ga", "Ga", "Ga", "Ga", "Ga", "Ga", "Ga", "O", "O", "O", "O", "O", "O", "O", "O", "O", "O", "O", "O", "O", "O", "O", "O", "O", "O", "O", "O", "O", "O", "O", "O", "O", "O", "O", "O", "O", "O", "Al", "Al", "Al", "Al", "Al", "Al", "Al", "Al", "Al", "Al", "Ga", "Ga", "Ga", "Ga", "Ga", "Ga", "Ga", "Ga", "Ga", "Ga"], "cell": [[12.086, 0.0, 0.0], [0.0, 2.991, 0.0], [5.015705, 0.0, 27.709078]], "positions": [[1.835889, 0.0, 0.670861], [12.514082, 0.0, 6.234261], [11.106275, 0.0, 11.797661], [7.821627, 1.4955, 0.634397], [6.41382, 1.4955, 6.197797], [5.006013, 1.4955, 11.761197], [5.668664, 0.0, 1.426288], [4.260857, 0.0, 6.989688], [2.85305, 0.0, 12.553088], [11.758487, 1.4955, 1.457143], [10.35068, 1.4955, 7.020543], [8.942873, 1.4955, 12.583943], [9.334858, 0.0, 2.393443], [7.927051, 0.0, 7.956843], [6.519244, 0.0, 13.520243], [3.313077, 1.4955, 2.437972], [1.90527, 1.4955, 8.001372], [12.583463, 1.4955, 13.564772], [1.347938, 0.0, 3.127194], [12.026131, 0.0, 8.690594], [7.315649, 1.4955, 3.090827], [5.907842, 1.4955, 8.654227], [4.972767, 0.0, 4.112704], [3.56496, 0.0, 9.676104], [11.096893, 1.4955, 4.137924], [9.689086, 1.4955, 9.701324], [8.827507, 0.0, 4.968665], [7.4197, 0.0, 10.532065], [2.811166, 1.4955, 4.903993], [13.489359, 1.4955, 10.467393], [7.50264, 0.0, 1.741779], [6.094833, 0.0, 7.305179], [4.687026, 0.0, 12.868579], [1.508095, 1.4955, 1.780607], [12.186288, 1.4955, 7.344007], [10.778481, 1.4955, 12.907407], [3.153061, 0.0, 3.79119], [1.745254, 0.0, 9.35459], [9.191885, 1.4955, 3.804368], [7.784078, 1.4955, 9.367768], [10.735992, 0.0, 1.164483], [9.328185, 0.0, 6.727883], [7.920378, 0.0, 12.291283], [4.650844, 1.4955, 1.124134], [3.243037, 1.4955, 6.687534], [13.92123, 1.4955, 12.250934], [12.112478, 0.0, 4.449962], [10.704671, 0.0, 10.013362], [5.99441, 1.4955, 4.41607], [4.586603, 1.4955, 9.97947], [9.661867, 0.0, 17.311971], [8.241556, 0.0, 22.832202], [3.618867, 1.4955, 17.311971], [14.284556, 1.4955, 22.832202], [13.548483, 0.0, 18.107481], [12.128172, 0.0, 23.627712], [7.505483, 1.4955, 18.107481], [6.085172, 1.4955, 23.627712], [5.111522, 0.0, 19.082723], [15.777211, 0.0, 24.602954], [11.154522, 1.4955, 19.082723], [9.734211, 1.4955, 24.602954], [10.601131, 0.0, 14.254509], [9.18082, 0.0, 19.77474], [7.760509, 0.0, 25.294971], [4.558131, 1.4955, 14.254509], [15.22382, 1.4955, 19.77474], [13.803509, 1.4955, 25.294971], [14.25017, 0.0, 15.229751], [12.829859, 0.0, 20.749982], [11.409548, 0.0, 26.270213], [8.20717, 1.4955, 15.229751], [6.786859, 1.4955, 20.749982], [5.366548, 1.4955, 26.270213], [6.050787, 0.0, 16.025261], [4.630476, 0.0, 21.545492], [15.296165, 0.0, 27.065723], [12.093787, 1.4955, 16.025261], [10.673476, 1.4955, 21.545492], [9.253165, 1.4955, 27.065723], [15.384651, 0.0, 18.420032], [13.96434, 0.0, 23.940263], [9.341651, 1.4955, 18.420032], [7.92134, 1.4955, 23.940263], [12.414002, 0.0, 14.9172], [10.993691, 0.0, 20.437431], [9.57338, 0.0, 25.957662], [6.371002, 1.4955, 14.9172], [4.950691, 1.4955, 20.437431], [15.61638, 1.4955, 25.957662], [6.480822, 0.0, 17.803978], [5.060511, 0.0, 23.324209], [12.523822, 1.4955, 17.803978], [11.103511, 1.4955, 23.324209], [9.231832, 0.0, 15.533253], [7.811521, 0.0, 21.053484], [6.39121, 0.0, 26.573715], [3.188832, 1.4955, 15.533253], [13.854521, 1.4955, 21.053484], [12.43421, 1.4955, 26.573715]]}, "structure_after_relaxing_A": {"symbols": ["O", "O", "O", "O", "O", "O", "O", "O", "O", "O", "O", "O", "O", "O", "O", "O", "O", "O", "O", "O", "O", "O", "O", "O", "O", "O", "O", "O", "O", "O", "Al", "Al", "Al", "Al", "Al", "Al", "Al", "Al", "Ga", "Ga", "Ga", "Ga", "Ga", "Ga", "Ga", "Ga", "Ga", "Ga", "Ga", "Ga", "O", "O", "O", "O", "O", "O", "O", "O", "O", "O", "O", "O", "O", "O", "O", "O", "O", "O", "O", "O", "O", "O", "O", "O", "O", "O", "O", "O", "O", "O", "Al", "Al", "Al", "Al", "Al", "Al", "Al", "Al", "Al", "Al", "Ga", "Ga", "Ga", "Ga", "Ga", "Ga", "Ga", "Ga", "Ga", "Ga"], "cell": [[12.086, 0.0, 0.0], [0.0, 2.991, 0.0], [5.015705, 0.0, 27.709078]], "positions": [[1.809396, -0.0, 0.659288], [12.514082, 0.0, 6.234261], [11.100354, -0.0, 11.796334], [7.837103, 1.4955, 0.643028], [6.41382, 1.4955, 6.197797], [5.016233, 1.4955, 11.766264], [5.677599, -0.0, 1.434179], [4.260857, 0.0, 6.989688], [2.86747, -0.0, 12.564503], [11.742556, 1.4955, 1.459139], [10.35068, 1.4955, 7.020543], [8.934373, 1.4955, 12.57626], [9.338714, 0.0, 2.390539], [7.927051, 0.0, 7.956843], [6.522973, -0.0, 13.553654], [3.305843, 1.4955, 2.433457], [1.90527, 1.4955, 8.001372], [12.57815, 1.4955, 13.559214], [1.343872, 0.0, 3.12471], [12.026131, 0.0, 8.690594], [7.319469, 1.4955, 3.095467], [5.907842, 1.4955, 8.654227], [4.97111, 0.0, 4.111009], [3.56496, 0.0, 9.676104], [11.096826, 1.4955, 4.14563], [9.689086, 1.4955, 9.701324], [8.827507, 0.0, 4.968665], [7.41452, -0.0, 10.533686], [2.811166, 1.4955, 4.903993], [13.495228, 1.4955, 10.472331], [7.509733, -0.0, 1.750353], [6.094833, 0.0, 7.305179], [4.706846, 0.0, 12.876588], [1.493492, 1.4955, 1.772136], [12.186288, 1.4955, 7.344007], [10.769571, 1.4955, 12.901782], [3.148039, 0.0, 3.787631], [1.745254, 0.0, 9.35459], [9.197748, 1.4955, 3.802899], [7.784078, 1.4955, 9.367768], [10.725654, 0.0, 1.136649], [9.328185, 0.0, 6.727883], [7.905131, -0.0, 12.296885], [4.65759, 1.4955, 1.137019], [3.243037, 1.4955, 6.687534], [13.929806, 1.4955, 12.255663], [12.112478, 0.0, 4.449962], [10.703188, 0.0, 10.011664], [5.99441, 1.4955, 4.41607], [4.588534, 1.4955, 9.981578], [9.65894, 0.0, 17.309221], [8.241556, 0.0, 22.832202], [3.619328, 1.4955, 17.309161], [14.284556, 1.4955, 22.832202], [13.548483, 0.0, 18.107481], [12.12897, 0.0, 23.627349], [7.505483, 1.4955, 18.107481], [6.084865, 1.4955, 23.627284], [5.111522, 0.0, 19.082723], [15.780379, -0.0, 24.604679], [11.154522, 1.4955, 19.082723], [9.733212, 1.4955, 24.602256], [10.600539, 0.0, 14.253111], [9.18082, 0.0, 19.77474], [7.759086, -0.0, 25.295707], [4.551979, 1.4955, 14.240184], [15.22382, 1.4955, 19.77474], [13.806002, 1.4955, 25.298215], [14.253162, 0.0, 15.224725], [12.829859, 0.0, 20.749982], [11.406351, 0.0, 26.267293], [8.202961, 1.4955, 15.218741], [6.786859, 1.4955, 20.749982], [5.374479, 1.4955, 26.279185], [6.04793, 0.0, 16.021227], [4.630476, 0.0, 21.545492], [15.308251, 0.0, 27.068266], [12.097274, 1.4955, 16.022504], [10.673476, 1.4955, 21.545492], [9.244986, 1.4955, 27.065124], [15.384651, 0.0, 18.420032], [13.965487, -0.0, 23.943013], [9.341651, 1.4955, 18.420032], [7.92048, 1.4955, 23.941373], [12.419426, 0.0, 14.914229], [10.993691, 0.0, 20.437431], [9.571259, -0.0, 25.958436], [6.361358, 1.4955, 14.911055], [4.950691, 1.4955, 20.437431], [15.622648, 1.4955, 25.960542], [6.479287, 0.0, 17.802666], [5.060511, 0.0, 23.324209], [12.523976, 1.4955, 17.803141], [11.103511, 1.4955, 23.324209], [9.228891, 0.0, 15.531128], [7.811521, 0.0, 21.053484], [6.3996, -0.0, 26.585999], [3.190273, 1.4955, 15.528686], [13.854521, 1.4955, 21.053484], [12.430934, 1.4955, 26.57329]]}}, "run_times": ["r²SCAN relaxation of a strained layer in the DFT code, 2 runs (20 atoms): 24 to 31 s each on 16 vCPUs (AMD EPYC).", "r²SCAN bands and permittivity of a strained layer in the DFT code, 2 runs (20 atoms): 61 to 77 s each on 16 vCPUs (AMD EPYC).", "r²SCAN, HSE06, dielectric-dependent hybrid and spin–orbit levels of a strained layer in the DFT code, 2 runs (20 atoms): 66 to 105 s each on 16 vCPUs (AMD EPYC, Intel Xeon).", "r²SCAN relaxation of the superlattice (100 atoms): 62 s on 16 vCPUs (AMD EPYC)."]}